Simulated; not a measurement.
{"formula": "Mg5RuZn6", "space_group": "Cmmm", "property": "optical response and colour of a metal", "method": {"name": "r²SCAN", "program": "dft", "known_error": "In our tests on 21 metals, its reflectance near 633 nm missed the measured one by 4 percentage points in the median, but by 19 to 28 in copper, TiN and AuAl₂, and in an earlier test by 38 in VN."}, "notes": ["The spectrum is that of independent particles, without local fields or spin–orbit coupling. The free electrons' damping isn't calculated, but taken as 0.1 eV. The transitions between bands are smeared by 0.1 eV, and their lifetimes, which would smooth peaks and dips, are left out.", "A reflectance is a flat surface's at normal incidence, and the colour is that of its mirror reflection in daylight. They and ε are means over polarisations. The film is free-standing and has that mean ε, and the sunlight is AM1.5G. The sphere is far smaller than the wavelength, and a value for a range is a mean over photon energy. The dip is the lowest clear local minimum from 390 to 750 nm, and its place is only rough.", "The lowest plasmon is taken as the first energy at which ε₁ rises through zero with an ε₂ under 2, or under 5 if that zero is sharp. The strongest peak of energy loss can lie far higher. Over 8 eV ε₁ often grazes zero, so the plasmon can be many eV wide, and another zero could have counted. Its energy hasn't been tested against measurement."], "structure": {"cell": {"a": 4.539, "b": 13.743, "c": 6.225}, "sites": [["Mg", "2a", 0, 0, 0], ["Mg", "4i", 0, 0.3256, 0], ["Mg", "4j", 0, 0.3365, 0.5], ["Ru", "2d", 0, 0, 0.5], ["Zn", "4l", 0, 0.5, 0.2662], ["Zn", "8n", 0, 0.1587, 0.2643]], "relaxed_in": "r²SCAN", "starting_structure": "a calculated one from the Alexandria database"}, "values": {"unscreened_plasma_energy_of_free_electrons_eV": 4.72, "least_unscreened_plasma_energy_over_polarisations_eV": 3.57, "polarisation_of_plasmon_and_onset": "along a", "lowest_plasmon_eV": 12.69, "interband_onset_eV": null, "reflectance_percent": {"450 nm": 66, "550 nm": 65, "633 nm": 67, "650 nm": 67}, "permittivity_at_633_nm": {"ε1": -10, "ε2": 31}, "dip_in_reflectance": {"wavelength_nm": 490, "reflectance_percent": 63}, "interband_ε2": {"0.5 eV": 73, "0.75 eV": 56, "1 eV": 40, "1.25 eV": 35, "1.5 eV": 40, "2 eV": 29, "3 eV": 17, "5 eV": 4.3}, "plasmonic_quality_−ε1/ε2_at_633_nm": 0.34, "colour_CIELAB": {"L*": 85, "a*": 2, "b*": 0, "C*": 2}, "sunlight_absorbed_by_an_opaque_piece_percent": 32, "daylight_through_a_10_nm_film_percent": 15, "width_of_hyperbolic_range_eV": 0.0, "absorption_of_a_small_sphere_in_water_um2_per_um3": {"400 to 700 nm": 10, "700 to 1350 nm": 3.6}, "mean_interband_ε2_from_800_to_2500_nm": 46}, "ground_state": {"method": "r²SCAN", "program": "dft", "energy_above_hull_meV_per_atom": 99, "magnetic_order": "none"}, "notes_on_the_results": {"notes": ["The free electrons' plasma energy is 4.72 eV (5.6 along a, 3.6 along b and 4.8 along c). The plasmon is given for light polarised along a, where the crystal conducts best. With the transitions between bands, the lowest plasmon lies at 12.69 eV, where that polarisation's ε₁ rises through zero and ε₂, with the free electrons' part, is 0.61.", "For light polarised along a, the ε₂ of the transitions between bands is already over 1 at 0.3 eV, the lowest energy that is looked at, so no onset is given. A clear window, in which it stays under 1 just above the plasmon, is looked for only where the plasmon lies under 5 eV.", "At 633 nm, depending on the polarisation, it reflects 65% along a, 68% along b and 68% along c, a contrast of 2 points by the unrounded values.", "The absorption of a small sphere of it in water has no strong, clear peak between 0.5 and 5 eV, but rises to 78 μm² per μm³ by 5 eV. The sphere's plasmon needs ε₁ near −3.5 and a small ε₂.", "From 1.08 eV to 1.59 eV, ε₁ is negative for one polarisation and positive for another, and that is the widest of several such stretches. But to count as hyperbolic it has to be larger in size than ε₂ in both, and no such range is 0.05 eV wide. Within that stretch it comes nearest at 1.32 eV, where ε is −11 + 37i along a, 10 + 42i along b and 0.48 + 30i along c."]}, "run_times": {"this_property": ["r²SCAN single point with independent-particle optics (12 atoms, 320 k-points, 80-point k-mesh for the optics, 135 bands, k·p interpolation between the k-points): 74 s on 4 vCPUs (AMD EPYC)."]}}